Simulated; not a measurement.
{"formula": "Mn2Co4GaGe", "space_group": "R-3m", "property": "magnetocrystalline anisotropy and orbital moments", "method": {"name": "r²SCAN with spin–orbit coupling, in the projected form, by second variation, summed by tetrahedra", "program": "dft", "known_error": "On 20 ferromagnetic metals in our tests, given their measured structures and orders, it had the measured easy direction for 16 and the anisotropy constant within a factor of two for 10, but another order can reverse its sign. r²SCAN has no unique form for spins that can tilt. On 60 random magnets with small cells, in the DFT code but with smearing, older PAW data and coarser k-meshes, the spin–orbit part in its multicollinear form, which we trust less, differed from the projected form's by a median of 21%, and had the other sign for 6. In the projected form, second variation came within 10% of self-consistent runs for 56 of the 58 of those that had both."}, "notes": ["The anisotropy is for 0 K, and includes the dipolar energy. We haven't tested the orbital moments against measurements.", "An element's sites are numbered as they come in the structure.", "The remaining notes are on the crystal's structure and ground state.", "r²SCAN can give a metal moments that are too large, or that the real one lacks, and can choose the wrong order."], "values": {"anisotropy_constant_MJ_per_m3": -0.014, "anisotropy_energy_meV_per_magnetic_atom": -0.0013, "easy_plane_at_right_angles_to": "c", "direction_is_clear_of_the_k_point_error": true, "field_that_turns_it_out_of_the_plane_T": 0.029, "spin_magnetisation_T": 1.18, "orbital_moments_μB": {"spins along c": {"Mn": 0.017, "Co1": 0.016, "Co2": 0.02}, "spins along a": {"Mn": 0.017, "Co1": 0.016, "Co2": 0.02}}}, "structure": {"cell": {"a": 4.016, "c": 19.672}, "sites": [["Mn", "6c", 0, 0, 0.2513], ["Co", "6c", 0, 0, 0.1261], ["Co", "6c", 0, 0, 0.3762], ["Ga", "3a", 0, 0, 0], ["Ge", "3b", 0, 0, 0.5]], "relaxed_in": "r²SCAN", "starting_structure": "a calculated one from the Materials Project"}, "ground_state": {"method": "r²SCAN", "program": "dft", "energy_above_hull_meV_per_atom": 0, "magnetic_order": "ferromagnetic"}, "notes_on_the_results": {"notes": ["Spin–orbit coupling is added to the collinear state by second variation. In r²SCAN the spin moments within atomic spheres are Mn 3.04, Co1 0.89, Co2 0.99, Ga −0.07, Ge −0.05 μB. The magnetic atoms are taken to be those of Mn, Co1 and Co2.", "The spins lie in the plane at right angles to c. Along c they cost 0.0013 meV per magnetic atom more, so K = −0.0138 MJ/m³, to within about 0.0053 from the k-points and how they are summed.", "In meV per magnetic atom, the energy along a less that along c is made of −0.0010 from spin–orbit coupling in second variation with smearing, −0.0002 from removing the smearing and −0.0001 from the dipolar fields between the atoms (without a sample's shape). Half the change in each element's spin–orbit energy is Mn −0.0001, Co −0.0008, Ga +0.0004, Ge −0.0006. That splits what two elements cause together equally between them, and would add up to the first part if second order were exact.", "Orbital moments are means over a site's atoms, projected on orthogonalised (Löwdin) atomic orbitals, in second variation, and positive where parallel to the atom's spin.", "As a magnet it has no easy axis, and so no magnetic hardness.", "The dipolar part is summed over the spin density of the run without spin–orbit coupling. It leaves out each atom's field on itself, taking an atom to be all the points that lie nearest to it.", "In its projected form, r²SCAN sees the spin density only along the direction that is being tested, so a tilt of the spins away from that direction has no exchange field.", "The finest k-mesh has 4,000 points. The directions' energies are summed on it by tetrahedra, which have no smearing but converge more slowly with the k-mesh. The density, the spin and orbital moments and the elements' shares have a Gaussian smearing of 0.1 eV. The PAW data and the cutoff, of 561 eV, are the defaults of the DFT code."]}, "run_times": {"this_property": ["r²SCAN single point (8 atoms, 500 k-points, spin-polarised): 14 s on 4 vCPUs (Intel Xeon).", "NumPy and SciPy, dipolar sum over the spin density: 2 s on 4 vCPUs (Intel Xeon).", "r²SCAN single point with force-theorem magnetic anisotropy, continued from the converged state (8 atoms, 500 k-points, 4,000-point k-mesh for the non-self-consistent bands, spin-polarised): 2.3 min on 4 vCPUs (Intel Xeon).", "Together these used 10 vCPU-minutes."]}}